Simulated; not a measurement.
{"title": "Selective deposition: a molecule's loss from a full layer of hexyne [3-hexyne] on bare Pt(111), by H₂O [water]", "notation": "A star marks what is bound to the surface. Where an atom or a bond is called the face's, it may be the layer's.", "scope": "Only a few sorts of loss were searched, and “the by-product” is whatever leaves the layer. The co-reactant has to react within the layer. Any that splits elsewhere on the metal and diffuses in is left out. No other isomer of what leaves was searched.", "series": [{"series": "Selective deposition: a molecule's loss from a layer of hexyne [3-hexyne] on each surface, by H₂O [water]", "what_changes": "the surface"}, {"series": "Selective deposition: a molecule's loss from a layer of each inhibitor on bare Pt(111), by H₂O [water]", "what_changes": "the inhibitor"}, {"series": "Selective deposition: a molecule's loss from a layer of hexyne [3-hexyne] on bare Pt(111), by each co-reactant", "what_changes": "the co-reactant"}], "method": {"slab": "The slab was cut from the bulk crystal, with 4 atomic layers. The lowest 2 are held at the bulk's places. Its pattern was then repeated in a wider cell. It carries a layer of C₆H₉ from hexyne, held by C–Pt bonds (hexyne → C₆H₉* + ½ H₂), with 5 in the cell, or 3.0 per nm². Learned potentials proposed that packing, and it's full by our own criterion. For each sort of loss up to three molecules were tried, from the half that the potential finds better held (or the nearest pairs, for a disulfide), and the easiest is given. A weaker one may go sooner, and the last ones later. For this record DFT relaxed all but the 50 held atoms of the slab's 175 (Pt₁₀₀C₃₀H₄₅), in a periodic cell of 13.88 by 13.88 Å at 120° (1.67 nm²) that is 27.5 Å high.", "dft": "Plane-wave PAW DFT, with a cutoff of 570 eV (around which the plane waves fade out), a 2×2 mesh of k-points shifted from Γ by 0.5 and 0.5 of a step, Gaussian smearing of 0.2 eV and a dipole correction. Each gas is one molecule in a box, at the same cutoff. Structures were converged on r²SCAN+rVV10's own forces, to 0.03 eV/Å unless a doubt says otherwise, by our optimiser, in which a learned potential only chooses the next point. Each energy is then a single point with a search for lower electronic states, magnetic ones included. The values in optB88-vdW, rev-vdW-DF2 and RPBE are such single points on r²SCAN+rVV10's structures, and not those methods' own minima or saddles. RPBE has no dispersion term, so can put a state that dispersion binds, as it does a large adsorbed molecule, far too high.", "search_for_poses": "The bound state is the lowest unreacted one that the searches for reactions met, so only places near the reacting sites were tried.", "search_for_reactions": "The sorts of reaction were chosen by rule, from the molecule's groups and the face's sites. Each was searched with the potential PET-MAD (PET-MAD-S 1.6, learned from r²SCAN without spin), with D3(BJ) added, from many docked starts at a few sites of each kind, by climbing from half-made bonds and by driving them. DFT followed the likeliest paths of the likeliest sorts, going by their tops and by how firmly their products are held. A product is its own path's, and a lower one may lie at another site. A saddle has a negative curvature in DFT, and was followed down on both sides. No barrier was searched for between the gas, the bound state and a path's own start. A lower path, or another reaction altogether, may exist.", "warnings": "The optimiser's points go through the program's interface for dynamics, which can warn of a trajectory's energy whenever the search jumps to an unrelated structure. A real change of electronic state at a given structure shows against its single point, and is then listed as a doubt.", "states": "All of these are r²SCAN+rVV10's, unless a key names another method. An atom's number is its place in the cell, and a bonded neighbour is any atom within about 1.3 times the sum of the covalent radii, which at a saddle can be a mere contact. Energies count from the surface before the step, with any arriving gas far away. An imaginary wavenumber is from DFT's curvature along a direction that the optimiser's model gave, so its size is a lower limit. Where a molecule has no bound empty level, its LUMO is a state of its box. The dipole is the whole cell's, and is positive where its positive end is on top. Lists of vibrations hold the other atoms still, and so can give a smaller imaginary one. Positions are those of the molecule and the atoms that hold it, with the vacuum along +z."}, "known_errors": ["This method's transition states missed our check against measurements: r²SCAN+rVV10 put 18 of 19, mostly of small molecules on silicon and metals, lower against the gas than experiments do, and was off by 0.38 eV on average (76% of their mean size, or 3.7 decades in a rate at 250 °C), and rev-vdW-DF2 by 0.30 eV (59%). A second check judged r²SCAN+rVV10's mean errors by pass marks that we fixed beforehand. Its measurements are mostly of small molecules, and its desorptions mostly of weakly bound ones, near 200 K. The 55 free-energy barriers to desorption from metals were 22% off, mostly too high, which passes, but is no better than guessing one value for all (rev-vdW-DF2 was 30% off, mostly too low, and misses). Without Au and Ag r²SCAN+rVV10's error is 32%, which would miss. The 31 on bare oxides and graphite were 18% off, which passes (rev-vdW-DF2 was 29% off, and misses). The 20 prefactors of desorption were 1.5 decades off, mostly too high, which only just passes, but is no better than guessing one value for all. The 16 free-energy barriers to a first reaction on metals were 26% off, mostly too low, which misses (rev-vdW-DF2 was 26% off, mostly too low, and misses). The 14 free-energy barriers to a layer's decomposition on metals were 51% off, mostly too high, which misses, and is no better than guessing one value for all (rev-vdW-DF2 was 50% off, and misses). The worst was four times too high, in a perfect layer that left its fragments no free site, and 3 more layers gave no value. The 10 chances that a precursor reacts at a collision were 4.2 decades off, too high in 8, which misses, and is no better than guessing one value for all (rev-vdW-DF2 was 4.0 decades off, too high in 8, and misses). About half of those references are our estimates from the dose that saturates a face, whereas the calculation is for its best site. The 12 chances that H₂ or CH₄ reacts at a collision with a metal were 1.6 decades off, too high in 12, which passes (rev-vdW-DF2 was 1.0 decades off, too high in 10, and passes). The 43 full layers' densities were 27% off, which misses. On metals the outcome was right for 42 of 43 molecules that react on heating, and 18 of 27 that leave whole, which misses. Another 5 of its slowest cases hadn't ended. No rate was checked for a precursor of Mo, Ru or Hf, on a native oxide, or for any precursor on a layer.", "Outside the rates, energies are electronic ones, extrapolated to no smearing, with no zero-point, thermal or entropy terms and no spin–orbit coupling. They hold for this slab and coverage, and the slab's size wasn't varied for this case.", "The layer is one small, perfect patch, and its neighbours' rearranging adds noise to every energy. A molecule beside a gap, a step or an earlier loss may go much sooner. One that has made further bonds to the face or to its neighbours, which this layer leaves out, may go much later.", "These are calculated steps on ideal slabs, and no forecast of whether or where a film grows, even where the methods agree. A rule that we built on such steps called 22 of 50 published cases of selective deposition rightly (44%), where always saying “no selectivity” gets 25."], "doubts": ["Some of these results are doubtful; see the notes after them."], "binding": {"value": {"quantity": "adsorption energy, which is negative where it binds. With its sign turned it's the barrier to desorption, if none lies in the way of adsorption", "eV": {"r²SCAN+rVV10": -0.3, "optB88-vdW": -0.28, "rev-vdW-DF2": -0.23, "RPBE": 0.11}, "agreement": "The slab's 3 methods with dispersion agree on the sign, and span 0.07 eV, or 23% of r²SCAN+rVV10's value. RPBE, without dispersion, has the opposite sign to r²SCAN+rVV10."}, "held_by": "no bond or hydrogen bond, going by distances", "shortest_distances_Å": {"its H to the face's H": 1.94}, "states": {"the surface alone": {"bonded_neighbours_Å": {"H115": "C106 1.10", "H126": "C117 1.10"}, "bader_charges_e": {"H115": 0.0, "H126": 0.0}, "work_function_eV": 3.57, "dipole_e_Å": 2.1}, "the free molecule": {"bonded_neighbours_Å": {"O176": "H177 0.96, H178 0.96", "H178": "O176 0.96"}, "bader_charges_e": {"O176": -1.14, "H178": 0.57}, "homo_lumo_gap_eV": {"r²SCAN+rVV10": 7.22}}, "the bound molecule": {"bonded_neighbours_Å": {"H115": "C106 1.10", "H126": "C117 1.10", "O176": "H177 0.96, H178 0.97", "H178": "O176 0.97"}, "bader_charges_e": {"H115": -0.02, "H126": 0.03, "O176": -1.15, "H178": 0.58, "sum over the atoms from the gas": -0.01}, "work_function_eV": 3.72, "dipole_e_Å": 1.96}}, "vibrations": {"method": "r²SCAN+rVV10, harmonic, with imaginary wavenumbers written as negative", "moving_atoms": "H2O", "zero_point_energy_less_the_reactants_eV": 0.04, "wavenumbers_per_cm": [3852, 3740, 1640, 273, 201, 123, 106, 67, -36]}, "positions_Å": "C106 -0.91 13.74 14.93; H115 0.19 13.77 14.97; C117 4.40 12.19 15.63; H126 3.40 12.29 16.06; O176 1.14 12.21 17.01; H177 0.36 11.69 17.21; H178 1.03 12.42 16.07"}, "reactions": [{"sort": "the group's replacement by the co-reactant", "equation": "C₆H₉* + H₂O → hexyne + OH*", "reacting_bonds": {"where_the_path's_search_began": "at a Pt atom bonded to one C and nine Pt, for the second molecule that was tried", "bonds_to_form": ["H177–C121"], "bonds_to_break": ["O176–H177"], "pairs_that_the_search_drew_together": ["O176–Pt91"], "bonds_free_to_break_or_stay": ["C118–Pt92", "C118–Pt96", "C119–Pt92", "C119–Pt95", "C121–Pt91"]}, "outcome": "One saddle was found on the path.", "values": [{"quantity": "barrier, from the bound molecule to the highest saddle", "eV": {"r²SCAN+rVV10": 1.73, "optB88-vdW": 1.84, "rev-vdW-DF2": 1.76, "RPBE": 2.18}, "agreement": "The slab's 3 methods with dispersion span 0.11 eV, or 6% of r²SCAN+rVV10's value."}, {"quantity": "energy of the highest saddle, from the reactants apart", "eV": {"r²SCAN+rVV10": 1.43, "optB88-vdW": 1.56, "rev-vdW-DF2": 1.53, "RPBE": 2.29}, "agreement": "The slab's 3 methods with dispersion agree on the sign, and span 0.13 eV, or 9% of r²SCAN+rVV10's value. RPBE, without dispersion, has the same sign as r²SCAN+rVV10."}, {"quantity": "reaction energy with all the products on the surface, from the reactants apart", "eV": {"r²SCAN+rVV10": 0.46, "optB88-vdW": 0.43, "rev-vdW-DF2": 0.54, "RPBE": 1.1}, "agreement": "The slab's 3 methods with dispersion agree on the sign, and span 0.11 eV, or 24% of r²SCAN+rVV10's value. RPBE, without dispersion, has the same sign as r²SCAN+rVV10."}, {"quantity": "reaction energy with the by-product in the gas, from the reactants apart", "eV": {"r²SCAN+rVV10": 2.62, "optB88-vdW": 2.14, "rev-vdW-DF2": 2.28, "RPBE": 0.42}, "agreement": "The slab's 3 methods with dispersion agree on the sign, and span 0.48 eV, or 18% of r²SCAN+rVV10's value. RPBE, without dispersion, has the same sign as r²SCAN+rVV10."}, {"quantity": "desorption energy of the by-product, which includes the surface's relaxation afterwards, with no barrier searched for", "eV": {"r²SCAN+rVV10": 2.16, "optB88-vdW": 1.71, "rev-vdW-DF2": 1.74, "RPBE": -0.68}, "agreement": "The slab's 3 methods with dispersion agree on the sign, and span 0.45 eV, or 21% of r²SCAN+rVV10's value. RPBE, without dispersion, has the opposite sign to r²SCAN+rVV10."}], "states": [{"state": "the path's start", "is": "a minimum", "energy_eV": -0.3, "lengths_Å": {"H177–C121": 3.4, "O176–H177": 0.96, "O176–Pt91": 5.23, "C118–Pt92": 2.25, "C118–Pt96": 2.0, "C119–Pt92": 2.17, "C119–Pt95": 2.01, "C121–Pt91": 2.07}, "bonded_neighbours_Å": {"Pt91": "C121 2.07, 9 Pt at 2.71 to 2.93", "Pt92": "C119 2.17, C118 2.25, 9 Pt at 2.70 to 2.93", "Pt95": "C119 2.01, 9 Pt at 2.71 to 2.88", "Pt96": "C118 2.00, 9 Pt at 2.69 to 2.90", "C118": "C119 1.39, C117 1.51, Pt96 2.00, Pt92 2.25", "C119": "C118 1.39, C120 1.50, Pt95 2.01, Pt92 2.17", "C121": "H130 1.09, H129 1.09, C120 1.53, Pt91 2.07", "O176": "H177 0.96, H178 0.97", "H177": "O176 0.96"}, "bader_charges_e": {"Pt91": 0.1, "Pt92": 0.07, "Pt95": 0.09, "Pt96": 0.09, "C118": -0.14, "C119": -0.15, "C121": -0.05, "O176": -1.15, "H177": 0.57, "sum over the atoms from the gas": -0.01}, "work_function_eV": 3.72, "dipole_e_Å": 1.96}, {"state": "the saddle", "is": "a saddle", "energy_eV": 1.43, "lengths_Å": {"H177–C121": 1.31, "O176–H177": 1.3, "O176–Pt91": 3.21, "C118–Pt92": 2.24, "C118–Pt96": 2.0, "C119–Pt92": 2.21, "C119–Pt95": 2.01, "C121–Pt91": 2.35}, "angles_deg": {"O176–H177–C121": 156, "Pt91–C121–H177": 70}, "imaginary_wavenumber_per_cm": 1275, "bonded_neighbours_Å": {"Pt91": "C121 2.35, 9 Pt at 2.71 to 2.89", "Pt92": "C119 2.21, C118 2.24, 9 Pt at 2.74 to 2.90", "Pt95": "C119 2.01, 9 Pt at 2.69 to 2.90", "Pt96": "C118 2.00, 9 Pt at 2.69 to 2.89", "C118": "C119 1.40, C117 1.51, Pt96 2.00, Pt92 2.24", "C119": "C118 1.40, C120 1.50, Pt95 2.01, Pt92 2.21", "C121": "H130 1.08, H129 1.10, H177 1.31, C120 1.52, Pt91 2.35", "O176": "H178 0.97, Pt87 2.09", "H177": "C121 1.31"}, "bader_charges_e": {"Pt91": 0.07, "Pt92": 0.06, "Pt95": 0.09, "Pt96": 0.09, "C118": -0.15, "C119": -0.15, "C121": -0.3, "O176": -1.05, "H177": 0.42}, "work_function_eV": 3.57, "dipole_e_Å": 2.09, "other_bonds_since_the_reactants": "Pt87–O176 formed"}, {"state": "the path's end", "is": "a minimum", "energy_eV": 0.46, "lengths_Å": {"H177–C121": 1.09, "O176–H177": 2.45, "O176–Pt91": 3.31, "C118–Pt92": 2.18, "C118–Pt96": 2.01, "C119–Pt92": 2.32, "C119–Pt95": 2.01, "C121–Pt91": 3.66}, "bonded_neighbours_Å": {"Pt91": "9 Pt at 2.71 to 2.80", "Pt92": "C118 2.18, C119 2.32, 9 Pt at 2.73 to 2.97", "Pt95": "C119 2.01, 9 Pt at 2.71 to 2.92", "Pt96": "C118 2.01, 9 Pt at 2.69 to 2.88", "C118": "C119 1.39, C117 1.51, Pt96 2.01, Pt92 2.18", "C119": "C118 1.39, C120 1.51, Pt95 2.01, Pt92 2.32", "C121": "H177 1.09, H130 1.09, H129 1.09, C120 1.52", "O176": "H178 0.97, Pt87 2.00", "H177": "C121 1.09"}, "bader_charges_e": {"Pt91": -0.04, "Pt92": 0.06, "Pt95": 0.1, "Pt96": 0.09, "C118": -0.15, "C119": -0.14, "C121": 0.04, "O176": -1.0, "H177": -0.01}, "work_function_eV": 3.66, "dipole_e_Å": 2.01, "other_bonds_since_the_reactants": "Pt87–O176 formed"}, {"state": "the surface after the step", "is": "a minimum", "lengths_Å": {"O176–Pt91": 3.23}, "bonded_neighbours_Å": {"Pt91": "9 Pt at 2.69 to 2.80", "Pt92": "9 Pt at 2.71 to 2.80", "Pt95": "9 Pt at 2.71 to 2.78", "Pt96": "9 Pt at 2.71 to 2.79", "O176": "H178 0.97, Pt87 2.01"}, "bader_charges_e": {"Pt91": -0.05, "Pt92": -0.07, "Pt95": -0.05, "Pt96": -0.05, "O176": -1.0}, "work_function_eV": 3.92, "dipole_e_Å": 1.77, "other_bonds_since_the_reactants": "Pt87–O176 formed"}, {"state": "the leaving gas", "is": "a molecule of C₆H₁₀", "lengths_Å": {"H177–C121": 1.09}, "bonded_neighbours_Å": {"C118": "C119 1.21, C117 1.45", "C119": "C118 1.21, C120 1.45", "C121": "H130 1.09, H177 1.09, H129 1.09, C120 1.53", "H177": "C121 1.09"}, "bader_charges_e": {"C118": -0.21, "C119": -0.21, "C121": 0.06, "H177": -0.01}, "homo_lumo_gap_eV": {"r²SCAN+rVV10": 5.87}}], "vibrations_at_its_top": {"method": "r²SCAN+rVV10, harmonic, with imaginary wavenumbers written as negative", "moving_atoms": "C6H11OPt", "zero_point_energy_less_the_reactants_eV": -0.05, "wavenumbers_per_cm": [3691, 3119, 3094, 3092, 3056, 3016, 3013, 3000, 2978, 2958, 1533, 1491, 1482, 1462, 1459, 1438, 1413, 1379, 1334, 1308, 1295, 1260, 1242, 1125, 1101, 1092, 1062, 1050, 1018, 947, 880, 871, 820, 801, 673, 638, 591, 552, 517, 491, 405, 383, 336, 318, 305, 271, 259, 242, 206, 182, 150, 129, 120, 105, 105, 101, -1279]}, "positions_Å": {"the saddle": "Pt87 -0.12 11.31 12.81; Pt91 1.26 8.87 12.90; Pt92 2.73 11.28 12.88; Pt95 4.08 8.82 12.93; Pt96 5.55 11.30 12.88; C116 5.29 11.68 16.74; C117 4.39 12.18 15.60; C118 4.32 11.22 14.45; C119 3.61 10.02 14.47; C120 2.78 9.56 15.63; C121 1.43 8.98 15.24; H122 5.00 10.68 17.07; H123 5.21 12.35 17.60; H124 6.33 11.64 16.43; H125 4.76 13.14 15.25; H126 3.38 12.35 15.98; H127 3.38 8.84 16.21; H128 2.62 10.42 16.30; H129 0.72 9.03 16.08; H130 1.46 7.93 15.00; O176 0.18 11.18 14.86; H177 0.77 10.02 14.80; H178 0.89 11.82 15.00", "the surface after the step": "Pt87 0.01 11.21 12.90; Pt91 1.38 8.87 12.74; Pt92 2.78 11.22 12.75; Pt95 4.13 8.87 12.79; Pt96 5.49 11.24 12.77; O176 0.22 10.99 14.88; H178 1.12 10.68 15.00"}}], "rates": {"about": "Rates are by transition-state theory, from each named method's energies on r²SCAN+rVV10's structures, with a value for each temperature. The spread is the range of the methods' logarithms. rev-vdW-DF2 and optB88-vdW are close kin, so their agreement shows little. Gases are ideal, with their translation, rigid rotation, symmetry number and spin. Calculated vibrations are r²SCAN+rVV10's harmonic ones, of the whole molecule and of the surface's light atoms that it engages. A small imaginary one counts as real, and any under 50 cm⁻¹ is raised to that. Every site is taken to cover 0.2 nm², to match the calculated one, to ignore its neighbours and to trap each molecule that strikes it while it's empty. Desorption follows from that by detailed balance. “At once” marks a constant over kT/h, about 10¹³ s⁻¹, where this theory fails and no spread is given. A reaction's rate is how fast an unreacted site is converted for good, if that were its only reaction. A layer's group that leaves as a molecule counts as lost only once it's in the gas. The rate includes the wait for a molecule, so it can't exceed the collisions, and methods that all reach that limit may still differ on the barrier. Tunnelling, other conformers and a weakly bound molecule's free gliding are left out, so the spread isn't the whole error. These are single steps on an ideal face, and not rates of growth.", "celsius": [150, 250, 350, 450], "gas_pressure_Pa": 10, "log10_collisions_with_a_site_per_second": [4.8, 4.7, 4.7, 4.7], "the_whole_molecule": {"vibrations": "calculated", "entropy_of_adsorption_J_per_mol_K_at_250_C_and_1_bar": -100, "desorption": {"log10_prefactor_per_second_at_250_C": 13.7, "arrhenius_activation_energy_eV_at_250_C": {"r²SCAN+rVV10": 0.19, "rev-vdW-DF2": 0.12, "optB88-vdW": 0.17}, "log10_rate_constant_per_second": {"r²SCAN+rVV10": [11.4, 11.9, 12.2, 12.4], "rev-vdW-DF2": [12.3, 12.6, 12.7, 12.8], "optB88-vdW": [11.7, 12.1, 12.4, 12.5], "spread": [0.9, 0.7, 0.5, 0.4]}}, "log10_share_of_sites_taken_if_it_did_not_react": {"r²SCAN+rVV10": [-6.7, -7.2, -7.5, -7.7], "rev-vdW-DF2": [-7.5, -7.8, -8.1, -8.2], "optB88-vdW": [-6.9, -7.4, -7.7, -7.8], "spread": [0.8, 0.6, 0.6, 0.5]}}, "reactions": [{"equation": "C₆H₉* + H₂O → hexyne + OH*", "vibrations": "calculated", "over_its_transition_state_from_the_bound_molecule": {"log10_prefactor_per_second_at_250_C": 10.1, "arrhenius_activation_energy_eV_at_250_C": {"r²SCAN+rVV10": 1.59, "rev-vdW-DF2": 1.61, "optB88-vdW": 1.7}, "log10_rate_constant_per_second": {"r²SCAN+rVV10": [-8.8, -5.2, -2.7, -1.0], "rev-vdW-DF2": [-9.1, -5.5, -3.0, -1.1], "optB88-vdW": [-10.1, -6.3, -3.6, -1.7], "spread": [1.3, 1.1, 0.9, 0.7]}}, "log10_reverse_rate_constant_per_second": {"r²SCAN+rVV10": [2.0, 3.9, 5.2, 6.1], "rev-vdW-DF2": [1.9, 3.8, 5.1, 6.1], "optB88-vdW": [0.2, 2.4, 4.0, 5.1], "spread": [1.8, 1.5, 1.2, 1.0]}, "desorption_of_its_by_product": {"log10_prefactor_per_second_at_250_C": 20.8, "arrhenius_activation_energy_eV_at_250_C": {"r²SCAN+rVV10": 2.08, "rev-vdW-DF2": 1.66, "optB88-vdW": 1.63}, "log10_rate_constant_per_second": {"r²SCAN+rVV10": [-4.1, 0.7, 3.9, 6.2], "rev-vdW-DF2": [1.0, 4.8, 7.3, 9.2], "optB88-vdW": [1.3, 5.1, 7.6, 9.4], "spread": [5.4, 4.4, 3.7, 3.2]}}, "log10_chance_that_a_colliding_molecule_reacts_before_it_leaves": {"r²SCAN+rVV10": [-26.4, -20.3, -16.3, -13.6], "rev-vdW-DF2": [-22.4, -18.1, -15.7, -14.0], "optB88-vdW": [-21.8, -18.4, -16.0, -14.2], "spread": [4.6, 2.2, 0.6, 0.6]}, "log10_rate_per_site_per_second": {"r²SCAN+rVV10": [-21.6, -15.6, -11.6, -9.0], "rev-vdW-DF2": [-17.6, -13.3, -11.0, -9.3], "optB88-vdW": [-17.1, -13.6, -11.3, -9.6], "spread": [4.5, 2.3, 0.6, 0.6]}}]}, "notes_on_the_results": {"doubts": ["The layer is crowded, in that its weakest molecule gains 1.6 eV less than a lone one in r²SCAN+rVV10. Any one molecule's loss can relieve that, so a fast loss may only thin the layer."]}, "run_times": ["r²SCAN+rVV10 relaxation, with the learned potential PET-MAD choosing the steps, 6 runs (162 to 178 atoms): 365 to 1,146 s each on 16 vCPUs (AMD EPYC, Intel Xeon).", "r²SCAN+rVV10 single point, with a search for lower electronic states, 8 runs (162 to 178 atoms): 2,690 to 6,216 s each on 16 vCPUs (AMD EPYC, Intel Xeon).", "r²SCAN+rVV10 relaxation of a molecule in the DFT code, with the learned potential PET-MAD choosing the steps, 2 runs (3 to 16 atoms): 14 to 58 s each on 8 vCPUs (AMD EPYC, Intel Xeon).", "r²SCAN+rVV10 single point of a molecule in the DFT code, with a search for lower electronic states, 2 runs (3 to 16 atoms): 15 to 74 s each on 8 vCPUs (AMD EPYC, Intel Xeon).", "search for the step's paths with the learned potential PET-MAD and D3(BJ) (178 atoms): 6,520 s on 32 vCPUs (AMD EPYC).", "r²SCAN+rVV10 search for saddles and their ends in the DFT code, with the learned potential PET-MAD choosing the steps (178 atoms): 17,252 s on 16 vCPUs (Intel Xeon).", "a run of the DFT code that needed more memory (178 atoms): 2,305 s on 16 vCPUs (Intel Xeon).", "r²SCAN+rVV10 single point, with a search for lower electronic states (178 atoms): 3,588 s on 32 vCPUs (Intel Xeon).", "anneals by molecular dynamics, and relaxations with a learned potential, and not DFT (162 atoms): 51 s on one shared H100.", "rev-vdW-DF2 single point of a molecule in the DFT code, with a search for lower electronic states, 2 runs (3 to 16 atoms): 12 to 29 s each on 8 vCPUs (AMD EPYC, Intel Xeon).", "optB88-vdW single point of a molecule in the DFT code, with a search for lower electronic states, 2 runs (3 to 16 atoms): 11 to 29 s each on 8 vCPUs (AMD EPYC, Intel Xeon).", "RPBE single point of a molecule in the DFT code, with a search for lower electronic states, 2 runs (3 to 16 atoms): 7 to 16 s each on 8 vCPUs (AMD EPYC, Intel Xeon).", "rev-vdW-DF2 single point, with a search for lower electronic states (175 atoms): 1,846 s on 16 vCPUs (Intel Xeon).", "optB88-vdW single point, with a search for lower electronic states (175 atoms): 3,070 s on 16 vCPUs (Intel Xeon).", "RPBE single point, with a search for lower electronic states (175 atoms): 2,708 s on 16 vCPUs (Intel Xeon).", "rev-vdW-DF2 single points on 4 structures in the DFT code, with a search for lower electronic states (178 atoms): 5,215 s on 16 vCPUs (Intel Xeon).", "optB88-vdW single points on 4 structures in the DFT code, with a search for lower electronic states (178 atoms): 4,852 s on 16 vCPUs (Intel Xeon).", "RPBE single points on 4 structures in the DFT code, with a search for lower electronic states (178 atoms): 5,304 s on 16 vCPUs (Intel Xeon).", "r²SCAN+rVV10 force constants by finite differences in the DFT code, 12 runs (162 to 178 atoms): 2,024 to 15,600 s each on 16 vCPUs (Intel Xeon).", "r²SCAN+rVV10 force constants by finite differences in the DFT code, 2 runs (3 to 16 atoms): 36 to 572 s each on 8 vCPUs (AMD EPYC)."]}